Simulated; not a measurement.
{"formula": "MnPt2Au", "space_group": "I4/mmm", "property": "magnetic ground state among collinear orders", "method": {"name": "r²SCAN", "program": "dft", "known_error": "On metals of V to Ni other than oxides and halides in our tests, it told rightly whether a magnet has a net moment or is an antiferromagnet in 82 of 96, made strong magnets' net moments 14% too large on average, and gave moments to 13 of 22 that have no magnetic order. Its competing phases and elements may have used any of our builds. Put on one zero, their energies agreed within 0.13 meV per atom in nine of ten, but about one magnetic run in fifty ended in another state."}, "notes": ["The moments are spins alone, and a site's is that within a sphere whose radius is about 0.4 of its atom's shortest bond.", "The values with spin–orbit coupling rest on a further run, with no atom moved and the spins started along c. All the others leave it out.", "Plain r²SCAN's moments in the antiferromagnetic metals that we tested were about right where the measured ones are large, but 1 to 2 μB too high where those are about 2 μB or less. Plain r²SCAN also gives moments, small or large, to many metals that have no magnetic order."], "caution": "Some of these results are doubtful; see the notes after them.", "values": {"magnetic_order": "antiferromagnetic", "kind_of_order_is_decided_in_this_method": true, "net_moment_μB_per_formula_unit": 0.0, "site_moments_μB": {"Mn": [4.16, -4.16], "Au": [0.07, -0.07]}, "with_spin_orbit": {"sizes_of_spin_moments_μB": {"Mn": 4.14}}, "without_it_on_the_same_k_points": {"sizes_of_spin_moments_μB": {"Mn": 4.16}}, "list_of_orders": [{"order": "the ground state's order (spins opposed in none of the Mn–Mn pairs at 3.98 Å and all at 4.84 Å)", "energy_meV_per_magnetic_atom": -59}, {"order": "spins opposed in half of the Mn–Mn pairs at 3.98 Å and half at 4.84 Å", "energy_meV_per_magnetic_atom": -35}, {"order": "parallel spins", "energy_meV_per_magnetic_atom": 0}, {"order": "spins opposed in all of the Mn–Mn pairs at 3.98 Å and half at 4.84 Å", "energy_meV_per_magnetic_atom": 8.6}]}, "structure": {"cell": {"a": 3.977, "c": 7.902}, "sites": [["Mn", "2a", 0, 0, 0], ["Pt", "4d", 0, 0.5, 0.25], ["Au", "2b", 0, 0, 0.5]], "relaxed_in": "r²SCAN", "starting_structure": "a calculated one from the Alexandria database"}, "ground_state": {"method": "r²SCAN", "program": "dft", "energy_above_hull_meV_per_atom": 60}, "notes_on_the_results": {"notes": ["By their coarse meshes of k-points, the list's energies can be several meV off.", "Spins are parallel out to 3.98 Å, and opposed in all of the Mn–Mn pairs at 4.85 Å and in none at 5.62 Å. The spins form alternating (001) layers, 4.0 Å apart.", "This is the lowest state found from four collinear starts. The list's distances and energies, per Mn, are from rougher runs with fewer k-points, on the structure relaxed from parallel spins. With the two compared states relaxed and with the full k-points, this state lies 61 meV per Mn below parallel spins."]}}